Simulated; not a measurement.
{"formula": "RbLaSiS4", "space_group": "Pnma", "property": "electronic permittivity and Born charges", "method": {"name": "HSE06 perturbation theory, with the ions held, on the structure from r²SCAN+rVV10", "program": "dft", "known_error": "In our tests of HSE06 on 19 crystals without moments, the electronic permittivity was typically 2% from the measured one, and at worst 35% too low."}, "notes": ["The indices and the reflectance, at normal incidence, hold well below the gap and above the vibrations, and the polarisability is by Clausius and Mossotti's relation. A single permittivity is a mean over directions, and the single index and the reflectance follow from the mean electronic permittivity. The principal indices are listed lowest first, and the birefringence is their spread.", "Tensors have x along a and y in the plane of a and b, and a Born tensor is that of the atom at its site's listed position, with a row for each direction of the field. An element's sites are numbered in the structure's order.", "The remaining notes are on the crystal's structure and ground state.", "The gap in r²SCAN+rVV10 is typically 20 to 30% too narrow, by our tests."], "caution": "Some of these results are doubtful; see the notes after them.", "values": {"electronic_permittivity": 4.21, "refractive_index": 2.05, "principal_refractive_indices": [1.916, 2.098, 2.133], "birefringence": 0.217, "reflectance_below_the_gap": 0.119, "electronic_polarisability_Å3_per_formula_unit": 22.8, "electronic_permittivity_tensor": [[3.67, 0, 0], [0, 4.4, 0], [0, 0, 4.55]], "born_charges_e": [{"site": "Rb", "mean": 1.39, "tensor": [[1.77, 0, -0.06], [0, 1.23, 0], [-0.05, 0, 1.16]]}, {"site": "La", "mean": 3.54, "tensor": [[2.37, 0, -0.14], [0, 3.75, 0], [0.03, 0, 4.49]]}, {"site": "Si", "mean": 2.29, "tensor": [[1.56, 0, 0.4], [0, 2.36, 0], [-0.02, 0, 2.94]]}, {"site": "S1", "mean": -1.89, "tensor": [[-1.48, 0, -0.15], [0, -1.87, 0], [-0.2, 0, -2.32]]}, {"site": "S2", "mean": -1.75, "tensor": [[-1.72, 0, -0.29], [0, -1.1, 0], [-0.11, 0, -2.42]]}, {"site": "S3", "mean": -1.79, "tensor": [[-1.25, 0.11, 0.09], [0.2, -2.19, -0.07], [0.05, -0.06, -1.92]]}]}, "structure": {"cell": {"a": 17.106, "b": 6.624, "c": 6.523}, "sites": [["Rb", "4c", 0.216, 0.25, 0.0245], ["La", "4c", 0.4753, 0.25, 0.2117], ["Si", "4c", 0.4081, 0.25, 0.7154], ["S", "4c", 0.0292, 0.25, 0.8644], ["S", "4c", 0.3345, 0.25, 0.4583], ["S", "8d", 0.1112, 0.0021, 0.4097]], "relaxed_in": "r²SCAN+rVV10", "starting_structure": "a calculated one from the Materials Project"}, "ground_state": {"method": "r²SCAN+rVV10", "program": "dft", "energy_above_hull_meV_per_atom": 0, "magnetic_order": "none"}, "notes_on_the_results": {"notes": ["Those differ slightly, which adds to the error of any difference between the runs, and can by itself fail a check.", "The field's k-mesh was a little too coarse. So HSE06's response is corrected by two thirds of the change that r²SCAN shows from that mesh to a converged one, since HSE06's electronic permittivity changed by about that share in our tests. Uncorrected, the mean electronic permittivity is 4.19.", "The structure's stability wasn't tested in HSE06. In r²SCAN+rVV10 a vibration at Γ is imaginary, at 41i cm⁻¹."]}, "run_times": {"this_property": ["HSE06 single point (28 atoms, 9 k-points): 22 s on 16 vCPUs (Intel Xeon).", "HSE06 DFPT permittivity and Born charges with their ground state (28 atoms, 9 k-points): 15 min on 32 vCPUs (Intel Xeon).", "r²SCAN DFPT permittivity and Born charges with their ground state (28 atoms, 9 k-points): 51 s on 16 vCPUs (AMD EPYC).", "r²SCAN DFPT permittivity and Born charges with their ground state (28 atoms, 18 k-points, further k-points of its own for the field's response): 50 s on 16 vCPUs (AMD EPYC).", "Together these used 8.5 vCPU-hours."]}}